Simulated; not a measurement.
{"formula": "LaMg6Sn6", "space_group": "Immm", "property": "optical response and colour of a metal", "method": {"name": "r²SCAN", "program": "dft", "known_error": "In our tests on 21 metals, its reflectance near 633 nm missed the measured one by 4 percentage points in the median, but by 19 to 28 in copper, TiN and AuAl₂, and in an earlier test by 38 in VN."}, "notes": ["The spectrum is that of independent particles, without local fields or spin–orbit coupling. The free electrons' damping isn't calculated, but taken as 0.1 eV. The transitions between bands are smeared by 0.1 eV, and their lifetimes, which would smooth peaks and dips, are left out.", "A reflectance is a flat surface's at normal incidence, and the colour is that of its mirror reflection in daylight. They and ε are means over polarisations. The film is free-standing and has that mean ε, and the sunlight is AM1.5G. The sphere is far smaller than the wavelength, and a value for a range is a mean over photon energy.", "r²SCAN misplaces the f levels of La, so the transitions from or to them are unreliable.", "The lowest plasmon is taken as the first energy at which ε₁ rises through zero with an ε₂ under 2, or under 5 if that zero is sharp. The strongest peak of energy loss can lie far higher. Over 8 eV ε₁ often grazes zero, so the plasmon can be many eV wide, and another zero could have counted. Its energy hasn't been tested against measurement.", "The remaining notes are on the crystal's structure and ground state.", "r²SCAN puts grey tin, the reference for Sn, about 0.1 eV per atom too far below white tin, the metal (against the real difference in Mehl et al., arXiv:2010.07168). So a metal's formation energy can be about 0.1 eV too high for each Sn atom, as our fit to measured intermetallics also finds, with a wide scatter. That changes its energy above the hull only where elemental Sn is a competing phase."], "structure": {"cell": {"a": 6.343, "b": 9.353, "c": 10.949}, "sites": [["La", "2a", 0, 0, 0], ["Mg", "4h", 0, 0.216, 0.5], ["Mg", "8k", 0.25, 0.25, 0.25], ["Sn", "4g", 0, 0.3469, 0], ["Sn", "4i", 0, 0, 0.3057], ["Sn", "4j", 0.5, 0, 0.142]], "relaxed_in": "r²SCAN", "starting_structure": "a calculated one from the Alexandria database"}, "values": {"unscreened_plasma_energy_of_free_electrons_eV": 3.44, "least_unscreened_plasma_energy_over_polarisations_eV": 2.81, "polarisation_of_plasmon_and_onset": "along a", "lowest_plasmon_eV": 12.87, "interband_onset_eV": null, "reflectance_percent": {"450 nm": 63, "550 nm": 63, "633 nm": 64, "650 nm": 64}, "permittivity_at_633_nm": {"ε1": -4.5, "ε2": 30}, "interband_ε2": {"0.5 eV": 93, "0.75 eV": 52, "1 eV": 40, "1.25 eV": 31, "1.5 eV": 31, "2 eV": 29, "3 eV": 20, "5 eV": 4.4}, "plasmonic_quality_−ε1/ε2_at_633_nm": 0.15, "colour_CIELAB": {"L*": 84, "a*": 0, "b*": 0, "C*": 0}, "sunlight_absorbed_by_an_opaque_piece_percent": 35, "daylight_through_a_10_nm_film_percent": 16, "width_of_hyperbolic_range_eV": 0.0, "absorption_of_a_small_sphere_in_water_um2_per_um3": {"400 to 700 nm": 11, "700 to 1350 nm": 3.6}, "mean_interband_ε2_from_800_to_2500_nm": 45}, "ground_state": {"method": "r²SCAN", "program": "dft", "energy_above_hull_meV_per_atom": 108, "magnetic_order": "none"}, "notes_on_the_results": {"notes": ["The free electrons' plasma energy is 3.44 eV (4.1 along a, 2.8 along b and 3.3 along c). The plasmon is given for light polarised along a, where the crystal conducts best. With the transitions between bands, the lowest plasmon lies at 12.87 eV, where that polarisation's ε₁ rises through zero and ε₂, with the free electrons' part, is 0.20.", "For light polarised along a, the ε₂ of the transitions between bands is already over 1 at 0.3 eV, the lowest energy that is looked at, so no onset is given. A clear window, in which it stays under 1 just above the plasmon, is looked for only where the plasmon lies under 5 eV.", "At 633 nm, by axis, ε is −6.5 + 27i along a, 3.9 + 38i along b and −11 + 25i along c. Depending on the polarisation, it reflects 63% along a, 62% along b and 66% along c, a contrast of 4 points.", "The absorption of a small sphere of it in water has no strong, clear peak between 0.5 and 5 eV, but rises to 86 μm² per μm³ by 5 eV. The sphere's plasmon needs ε₁ near −3.5 and a small ε₂.", "From 0.50 eV to 2.42 eV, ε₁ is negative for one polarisation and positive for another. But to count as hyperbolic it has to be larger in size than ε₂ in both, and no such range is 0.05 eV wide. Within that stretch it comes nearest at 1.07 eV, where ε is −29 + 34i along a, 20 + 24i along b and −13 + 54i along c."]}, "run_times": {"this_property": ["r²SCAN single point with independent-particle optics (13 atoms, 180 k-points, 90-point k-mesh for the optics, 180 bands, k·p interpolation between the k-points): 2.8 min on 4 vCPUs (Intel Xeon)."]}}